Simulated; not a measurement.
{"formula": "Sc3InS6", "space_group": "R3", "property": "point defect", "of": {"defect": "interstitial S"}, "method": {"name": "HSE06 supercell at one k-point, with the atoms held where r²SCAN left them after a search in PBEsol, and corrected for its size", "program": "VASP 6.6.1, with our DFT code for the band gap and the permittivities, and pydefect 0.10.1 for the correction"}, "notes": ["Charges from +4 to −2 were calculated, in a supercell of 50 atoms whose images lie 9.5 Å apart. There, at one mean-value k-point, away from Γ, VASP relaxed 23 defect structures with PBEsol, and then, with r²SCAN, the best at each charge that the defect held. A relaxation stops, often at its first step in the second functional, once it is predicted to gain under 4 meV more in the first or 8 meV in the second, and that gain is counted. One that runs out of steps may have up to 50 meV left. The size correction (after Kumagai and Oba) uses a static permittivity of 20 to 23 by axis.", "VASP then ran HSE06 on six of the defect's structures and on the perfect cell, with the atoms held. Those are the states that were stable in r²SCAN or might become so, and the hybrid hasn't tested any other charge. The valence-band top is the perfect cell's highest level, moved by r²SCAN's step from its k-point to the true top, and the gap of 2.4 eV is HSE06's by our DFT code.", "The remaining notes are on the crystal's structure and ground state.", "The gap in r²SCAN is typically 20 to 30% too narrow, by our tests."], "caution": "Some of these results are doubtful; see the notes after them.", "structure": {"cell": {"a": 6.495, "c": 17.626}, "sites": [["Sc", "3a", 0, 0, 0], ["Sc", "3a", 0, 0, 0.1958], ["Sc", "3a", 0, 0, 0.5049], ["In", "3a", 0, 0, 0.7017], ["S", "9b", 0.0015, 0.69, 0.5972], ["S", "9b", 0.0107, 0.3102, 0.0975]], "relaxed_in": "r²SCAN", "starting_structure": "a calculated one from the Alexandria database"}, "values": {"host_band_gap_eV": 2.4, "stable_charges": null, "transition_levels": [{"charges": "+4/+2", "above_valence_band_eV": null, "below_conduction_band_eV": null}, {"charges": "+2/0", "above_valence_band_eV": null, "below_conduction_band_eV": null}, {"charges": "0/-2", "above_valence_band_eV": null, "below_conduction_band_eV": null}]}, "ground_state": {"method": "r²SCAN", "program": "our DFT code", "energy_above_hull_meV_per_atom": 45, "magnetic_order": "none"}, "notes_on_the_results": {"notes": ["As the Fermi level rises through the gap, the defect's charge seems to go from +4 to +2, then 0, then −2. (+4/+2) isn't settled, and came out 0.62 eV above the valence-band top and 1.78 eV below the conduction-band bottom. It takes more than one electron at once (negative U), and there the charge +3 lies 0.11 eV higher. (+2/0) isn't settled, and came out 0.70 eV above the valence-band top and 1.70 eV below the conduction-band bottom. It takes more than one electron at once (negative U), and there the charge +1 lies 0.36 eV higher. (0/−2) isn't settled: at a charge of −1, not every starting structure settled in the search for a distortion that traps its hole. Whatever that state's energy, the charges 0 and −2 cross 2.26 eV above the valence-band top and 0.14 eV below the conduction-band bottom. The charge of 0 may not be stable at all, since the state at a charge of −1 may lie lower.", "Counting from the valence-band top, the study from r²SCAN's energies, in the same gap, has (+4/+3) at 0.46 eV; (+3/+2) at 0.56 eV; (+2/0) at 0.61 eV; (0/−2) unsettled at 2.16 eV.", "At a charge of −2, it has 3 Sc at 2.56 to 2.62 Å, 1 In at 2.58 Å and 3 S at 2.62 to 2.96 Å, and one S atom has moved 0.8 Å away from it. At a charge of 0, it has 1 S at 2.06 Å, and one S atom has moved 1.0 Å away from it. At a charge of +2, it has 2 S at 2.05 to 2.10 Å, and one In atom has moved 2.1 Å away from it. At a charge of +4, it has 2 S at 2.07 to 2.10 Å, and one In atom has moved 2.0 Å away from it.", "The search stops at a charge of +4, though the defect has more electrons to lose. So a level may be missing where the Fermi level is low. Not every starting structure settled in the search for a distortion that traps a hole at a charge of −2, so a lower state at a charge of −1 may have been missed.", "Only its likeliest places were calculated, so a lower one may have been missed. At a charge of +2 and +4 it has pushed one In so far that it may have taken that atom's site, and left that atom as the interstitial. The two may then cost less apart. Only the nearest neighbours are listed, so longer bonds may be left out.", "HSE06 often makes so wide a gap too narrow, by a few tenths of an eV or, in the widest, by over 2 eV, so levels may lie further from one edge or both than is given, and one just inside the true gap may be missed."], "on_the_method": {"known_error": "This sort of defect wasn't checked systematically, but donors' levels deeper than 0.1 eV were 0.3 eV from measured ones on average, and anion vacancies' 0.5 eV."}}, "run_times": {"this_property": ["Our DFT code, r²SCAN single point (10 atoms, 50 k-points): 7 s on 4 vCPUs (Intel Xeon 6975P-C).", "Our DFT code, HSE06 single point with band energies (10 atoms, 50 k-points, bands at 2 k-points): 57 s on 16 vCPUs (AMD EPYC).", "Our DFT code, r²SCAN single point with band energies (10 atoms, 98 k-points, bands at 4 k-points): 12 s on 4 vCPUs (Intel Xeon Platinum 8259CL).", "Our DFT code, r²SCAN DFPT Γ-point phonons, permittivity and Born charges with their ground state (10 atoms, 81 k-points, further k-points of its own for the field's response): 5 s on one H100 GPU.", "pydefect, finite-size charge corrections, 37 runs: 2 to 5 s each on 4 vCPUs (AMD EPYC), summing to 99 s.", "Its runs, timed or not, include those on the perfect crystal, and the semilocal search for the defect's structures."]}}